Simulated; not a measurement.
{"formula": "EuBe2P2", "space_group": "P-3m1", "property": "band gap", "method": {"name": "HSE06, without phonons or spin–orbit coupling", "program": "dft", "known_error": "In our tests HSE06 and r²SCAN disagreed on which magnets are half-metals, as on Co₂MnSi and Co₂FeSi, and we have no test of one spin's gap against measurement."}, "notes": ["The run keeps the crystal's symmetry, so it could miss a gap that needs orbitals or charges to order.", "HSE06 exaggerates a metal's splitting of the spins, and can make a half-metal of one that really has no such gap, or no moments.", "The remaining notes are on the crystal's structure and ground state.", "r²SCAN can make the volume of a compound of divalent Eu 5% too small.", "r²SCAN can choose the wrong magnetic order in a metal."], "caution": "The crystal's structure or ground state is in some doubt; see the notes after the results.", "values": {"band_gap_eV": 0.0, "gap_of_one_spin_eV": 1.32}, "structure": {"cell": {"a": 3.778, "c": 6.729}, "sites": [["Eu", "1a", 0, 0, 0], ["Be", "2d", "1/3", "2/3", 0.3775], ["P", "2d", "1/3", "2/3", 0.7098]], "relaxed_in": "r²SCAN", "starting_structure": "a calculated one, made by putting other elements into a structure from the Materials Project or the Crystallography Open Database and relaxing it with the learned potential PET-OMat"}, "ground_state": {"method": "r²SCAN", "program": "dft", "energy_above_hull_meV_per_atom": 0, "band_gap_eV": 0.0, "magnetic_order": "ferromagnetic"}, "notes_on_the_results": {"notes": ["The bands touch, cross or nearly do, so any gap is under 0.05 eV.", "The band edges aren't followed once the gap has closed, so how far the bands overlap or have crossed is unknown.", "It is a half-metal in HSE06: the minority spin has a gap of 1.32 eV, with the Fermi level about 0.8 eV above the gap's lower edge.", "In r²SCAN it is a half-metal too.", "The remaining notes are on the crystal's structure and ground state.", "r²SCAN puts europium's filled 4f states too high, which often closes a gap, and then makes its magnetic order unreliable. In that functional the crystal's electrons nearly fill whole bands, so the real one may well be a semiconductor."]}, "run_times": {"this_property": ["HSE06 single point with band energies, 2 runs (5 atoms, 196 k-points, bands at 6 k-points, spin-polarised): 29 to 40 s each on 16 vCPUs (Intel Xeon).", "PBEsol+U single point, 2 runs (5 atoms, 36 k-points, spin-polarised): 6 s each on 4 vCPUs (Intel Xeon).", "PBEsol+U search for the lowest filling of the orbitals (5 atoms, 36 k-points, spin-polarised, light settings): 5 s on 4 vCPUs (Intel Xeon).", "Together these used 20 vCPU-minutes."]}}